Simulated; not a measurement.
{"formula": "MnSn2F6", "space_group": "C2/c", "property": "Bader charges", "method": {"name": "r²SCAN+U+rVV10 (U = 1.7 eV on Mn), with Bader's analysis of the density", "program": "our DFT code", "known_error": "In our tests on over 100 crystals, our DFT code's and VASP's mean charges of an element differed by 0.01 e in the median, and by about 0.3 e at most, in perchlorates, where our DFT code's match a calculation with all the electrons."}, "notes": ["A Bader charge is not an oxidation state: in a salt it's usually smaller, and in an alloy it also counts how the atoms share the space.", "Our own script averages the atoms' charges, and gives any maximum of the density on a bond between two like atoms of a non-metal or metalloid to those atoms.", "The values leave out spin–orbit coupling.", "The remaining notes are on the crystal's structure and ground state.", "In our tests on five chlorides and bromides, the gap in r²SCAN with a U was up to 1.5 eV too narrow. We have tested no fluoride, whose gap may be several eV too narrow.", "r²SCAN+U+rVV10 can choose the wrong magnetic order, or give one to a crystal that really has none."], "caution": "The crystal's structure or ground state is in some doubt; see the notes after the results.", "structure": {"cell": {"a": 9.199, "b": 13.204, "c": 5.283, "beta": 100.57}, "sites": [["Mn", "4e", 0, 0.0842, 0.25], ["Sn", "8f", 0.1829, 0.3986, 0.0384], ["F", "8f", 0.1206, 0.4336, 0.6398], ["F", "8f", 0.1267, 0.1794, 0.0767], ["F", "8f", 0.1441, 0.0172, 0.5661]], "relaxed_in": "r²SCAN+U+rVV10 (U = 1.7 eV on Mn)", "starting_structure": "a calculated one from the Alexandria database"}, "values": {"mean_charges_e": {"Mn": 1.64, "Sn": 1.63, "F": -0.82}, "mean_basin_volumes_Å3": {"Mn": 11.1, "Sn": 23.0, "F": 15.2}}, "ground_state": {"method": "r²SCAN+U+rVV10", "program": "our DFT code", "energy_above_hull_meV_per_atom": 87, "magnetic_order": "ferromagnetic", "kind_of_order_is_decided_in_this_method": false}, "notes_on_the_results": {"notes": ["The basins leave out 6% of the cell, where the density is under 0.001 electrons per bohr³.", "The remaining notes are on the crystal's structure and ground state.", "The magnetic order is undecided, since the lowest states are too close to rank with confidence.", "The gap depends on the order: in r²SCAN+U+rVV10 and on the same k-points, another state, with opposed spins and no net moment, has a gap that is 0.15 eV wider."]}, "run_times": {"this_property": ["Our DFT code, r²SCAN+U+rVV10 single point with Bader charges (18 atoms, 128 k-points, spin-polarised): 49 s on 16 vCPUs (AMD EPYC)."]}}